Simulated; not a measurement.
{"formula": "NaPb2AlF8", "space_group": "P-1", "property": "band gap", "method": {"name": "HSE06, without phonons or spin–orbit coupling, but for the values that name the coupling", "program": "dft", "known_error": "In our tests on ten halides of Tl or Pb, HSE06 without spin–orbit coupling missed the measured gap by 0.3 eV on average, either way."}, "notes": ["The change that spin–orbit coupling makes to the gap is from HSE06 made self-consistent with it.", "In our tests on five halides of Tl or Pb, HSE06's gap with the coupling was 0.4 to 1.0 eV narrower than the measured one.", "Coordinates of k are in the reciprocal axes of the conventional cell."], "caution": "The crystal's structure or ground state is in some doubt; see the notes after the results.", "values": {"band_gap_eV": 6.05, "gap_type": "indirect", "valence_top_at": "Γ", "conduction_bottom_at": "zone-boundary point k = (0, 0.5, 0)", "least_direct_gap_eV": 6.18, "least_direct_gap_at": "zone-boundary point k = (0, 0.5, 0)", "band_gap_with_spin_orbit_eV": 5.7, "least_direct_gap_with_spin_orbit_eV": 5.83}, "structure": {"cell": {"a": 5.044, "b": 5.365, "c": 7.037, "alpha": 83.96, "beta": 101.75, "gamma": 95.14}, "sites": [["Na", "1a", 0, 0, 0], ["Pb", "2i", 0.3936, 0.5166, 0.7235], ["Al", "1b", 0, 0, 0.5], ["F", "2i", 0.1004, 0.7389, 0.3929], ["F", "2i", 0.1986, 0.8962, 0.7418], ["F", "2i", 0.2869, 0.1921, 0.4423], ["F", "2i", 0.2706, 0.3438, 0.0174]], "relaxed_in": "r²SCAN", "starting_structure": "a calculated one from the Alexandria database"}, "ground_state": {"method": "r²SCAN", "program": "dft", "energy_above_hull_meV_per_atom": 64, "band_gap_eV": 5.18, "band_gap_with_spin_orbit_eV": 4.83, "magnetic_order": "none"}, "notes_on_the_results": {"notes": ["The remaining notes are on the crystal's structure and ground state.", "The crystal's relaxation moved far from the starting structure.", "Started from a learned potential's guess instead, DFT relaxes the crystal into another form, with space group P-1 and 16.28 Å³ per atom, which is 21 meV per atom lower, and which the energy above the hull doesn't count."]}, "run_times": {"this_property": ["HSE06 single point with band energies, 2 runs (12 atoms): 10 s (24 k-points, bands at 1 k-point) and 13 s (32 k-points, bands at 6 k-points) on 16 vCPUs (Intel Xeon).", "HSE06+SOC single point with band energies (12 atoms, 24 k-points, bands at 1 k-point): 44 s on 16 vCPUs (Intel Xeon).", "Together these used 18 vCPU-minutes."]}}